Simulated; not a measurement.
{"formula": "V4Ru5Si", "space_group": "P4/mmm", "property": "relaxed structure and formation energy", "method": {"name": "r²SCAN", "program": "dft", "known_error": "On magnetic metals in our tests, it missed measured formation enthalpies by 0.08 eV per atom and volumes by 2% on average. Its competing phases and elements may have used any of our builds. Put on one zero, their energies agreed within 0.13 meV per atom in nine of ten, but about one magnetic run in fifty ended in another state."}, "notes": ["A learned potential took the relaxation's first steps, and DFT finished it. No distortion of lower symmetry was looked for, except any that an order of spins or orbitals brings, so the crystal may be unstable against one.", "The hull is built from a list of measured and predicted phases of these elements, in the same method. Most of those were relaxed by a learned potential and then loosely by DFT, which in a few left the potential's cell as it was.", "In our tests the cohesive energies of 22 transition metals missed by 0.4 eV per atom on average, and a compound carries its elements' errors in proportion.", "The states at the Fermi level are averaged over about 0.1 eV.", "A label such as V1 counts that element's sites, in the structure's order.", "The formation energy is relative to bcc V, hcp Ru and diamond Si.", "Our list of phases has no other structure of this formula, so none was compared.", "r²SCAN can give a metal moments that are too large, or that the real one lacks, and can choose the wrong order."], "caution": "Some of these results are doubtful; see the notes after them.", "structure": {"cell": {"a": 2.969, "c": 14.987}, "sites": [["V", "2g", 0, 0, 0.1006], ["V", "2g", 0, 0, 0.3024], ["Ru", "1c", 0.5, 0.5, 0], ["Ru", "2h", 0.5, 0.5, 0.2], ["Ru", "2h", 0.5, 0.5, 0.4063], ["Si", "1b", 0, 0, 0.5]], "relaxed_in": "r²SCAN", "before_relaxation": {"source": "a calculated one from the Alexandria database", "space_group": "P4/mmm", "cell": {"a": 2.963, "c": 15.303}, "sites": [["V", "2g", 0, 0, 0.1019], ["V", "2g", 0, 0, 0.3027], ["Ru", "1c", 0.5, 0.5, 0], ["Ru", "2h", 0.5, 0.5, 0.1973], ["Ru", "2h", 0.5, 0.5, 0.4071], ["Si", "1b", 0, 0, 0.5]]}}, "values": {"formation_energy_eV_per_atom": -0.403, "energy_above_hull_meV_per_atom": 55, "cohesive_energy_eV_per_atom": 5.89, "band_gap_eV": 0.0, "states_at_fermi_level_per_eV_per_atom": 0.87, "unenhanced_sommerfeld_coefficient_mJ_per_K2_per_mol_of_atoms": 2.04, "density_g_per_cm3": 9.27, "volume_Å3_per_atom": 13.21, "magnetic_order": "ferromagnetic", "kind_of_order_is_decided_in_this_method": false, "net_moment_μB_per_formula_unit": 3.29, "dimensions_of_bonding": 3, "is_polar": false, "nearest_neighbours_Å": {"Ru–Si": 2.53, "V–Ru": 2.57}, "neighbours": {"V1": "8 Ru (4 at 2.57 and 4 at 2.58 Å) and 6 V (4 at 2.97 and 2 at 3.02 Å)", "V2": "8 Ru (4 at 2.60 and 4 at 2.61 Å), 1 Si at 2.96 Å and 5 V (4 at 2.97 and 1 at 3.02 Å)", "Ru1": "8 V at 2.58 Å and 6 Ru (4 at 2.97 and 2 at 3.00 Å)", "Ru2": "8 V (4 at 2.57 and 4 at 2.60 Å) and 6 Ru (4 at 2.97, 1 at 3.00 and 1 at 3.09 Å)", "Ru3": "4 Si at 2.53 Å, 4 V at 2.61 Å and 6 Ru (1 at 2.81, 4 at 2.97 and 1 at 3.09 Å)", "Si": "8 Ru at 2.53 Å, 2 V at 2.96 Å and 4 Si at 2.97 Å"}, "lowest_mixture_of_other_formulas": [{"formula": "V3Ru4Si", "space_group": "R-3m", "share_of_atoms": 0.8, "formation_energy_eV_per_atom": -0.49, "structure_is_from": "Alexandria"}, {"formula": "V5Ru3", "space_group": "Cmmm", "share_of_atoms": 0.1, "formation_energy_eV_per_atom": -0.367, "structure_is_from": "Alexandria"}, {"formula": "V3Ru5", "space_group": "Pbam", "share_of_atoms": 0.1, "formation_energy_eV_per_atom": -0.29, "structure_is_by_analogy": true}], "energy_above_that_mixture_meV_per_atom": 55}, "notes_on_the_results": {"notes": ["The magnetic order is undecided, since the lowest states are too close to rank with confidence."]}, "run_times": {"relaxation_and_ground_state": ["The learned potential PET-OMat, first guess at the structure, which DFT may not use (10 atoms): 7 s on 4 vCPUs (AMD EPYC).", "r²SCAN single point, 15 runs (10 atoms): from 11 s (64 k-points, spin-polarised) to 65 s (676 k-points, spin-polarised) on 4 vCPUs, summing to 8.1 min.", "r²SCAN single point, 13 runs (spin-polarised, light settings): from 13 s (20 atoms, 196 k-points) to 54 s (40 atoms, 128 k-points) on 16 vCPUs, summing to 5.9 min.", "r²SCAN relaxation, 7 runs (10 atoms, spin-polarised): from 11 s (324 k-points, 6 steps) to 34 s (676 k-points, 4 steps) on 16 vCPUs (AMD EPYC), summing to 2.2 min.", "r²SCAN single point, 8 runs (20 atoms, spin-polarised, light settings): from 24 s (196 k-points) to 43 s (200 k-points) on 16 vCPUs, summing to 4.5 min.", "r²SCAN single point with band energies (10 atoms, 676 k-points, bands at 169 k-points, spin-polarised): 19 s on 16 vCPUs (AMD EPYC).", "Together these used 4.0 vCPU-hours."]}}